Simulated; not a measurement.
{"formula": "Mg(OH)2", "space_group": "P-3m1", "property": "the optical frequencies, with the atoms that move in each", "method": {"name": "lattice dynamics at Γ, starting from the crystal as relaxed in revPBE", "program": "our DFT code", "run_in": "revPBE", "as_run": ["Our DFT code calculated the vibrations at Γ by perturbation theory in revPBE, for the relaxed crystal."], "in_general": "The harmonic frequencies at the zone centre of the primitive cell are calculated in the ground state's own method and magnetic order, for a metal or an insulator. They leave out the longitudinal shift, anharmonicity and the rest of the zone, so they can't show that a crystal is stable. Against 15 or more crystals' measurements, r²SCAN's and HSE06's highest frequency was typically 2 or 3% off, more if soft. Our DFT code gives the force constants, or VASP the forces on displaced atoms, from which our own scripts take them. The scripts impose the crystal's symmetry and the acoustic sum rule, and find the modes."}, "notes": ["Our DFT code calculated the vibrations at Γ by perturbation theory in revPBE, for the relaxed crystal."], "caution": "Some of these results are doubtful; see the notes after them.", "structure": {"cell": {"a": 3.225, "c": 5.767}, "sites": [["Mg", "1a", 0, 0, 0], ["O", "2d", "1/3", "2/3", 0.1806], ["H", "2d", "1/3", "2/3", 0.3478]], "relaxed_in": "revPBE", "starting_structure": "a measured one from the Crystallography Open Database"}, "values": {"lowest_optical_vibration_at_Γ_in_cm⁻¹": 252, "highest_vibration_at_Γ_without_the_longitudinal_shift_in_cm⁻¹": 3793}, "notes_on_the_results": {"notes": ["Optical vibrations at Γ in cm⁻¹, each with the element that has the largest share of its kinetic energy: 252 (×2, 98% O), 330 (×2, 58% Mg), 422 (94% O), 440 (×2, 89% H), 493 (58% Mg), 535 (×2, 98% H), 3782 (94% H), 3793 (94% H). In a polar crystal these are the transverse frequencies.", "Each element's frequency in cm⁻¹, if one of its atoms moved in every primitive cell, all in step, with the other atoms held, as a root mean square over sites and directions: Mg 300, O 601 and H 2159. That leaves out the forces between an atom and its own copies, the nearest 3.2 Å away, so an atom that moved alone could be far faster. The root mean square of all the frequencies at Γ, with the three acoustic ones as zero, is 1424 cm⁻¹."], "on_the_method": {"caveats": ["Its layers, chains or molecules are all but unbound in this functional, so its volume probably depends on where the relaxation stopped."]}}, "run_times": {"this_calculation": ["Our DFT code, revPBE DFPT Γ-point phonons with their ground state (5 atoms, 196 k-points): 5 s on 4 vCPUs (Intel Xeon)."]}}